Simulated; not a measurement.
{"formula": "Y4Ni2Zn5", "space_group": "P2/m", "property": "orbital make-up of the electronic states", "method": {"name": "r²SCAN, with Löwdin's projections of the states", "program": "our DFT code", "known_error": "In our tests on 61 crystals, our DFT code and VASP agreed within 0.05 eV on a centre and 1 point on a share nine times in ten, but another choice of orbitals often changes a share by 10 to 60% of itself, and typically moves a centre by 0.1 eV, or by 0.3 for an early metal's d and 0.7 for a metal's p."}, "notes": ["Our DFT code projects the states on free atoms' orbitals, made orthogonal by Löwdin's method, and our own script averages over energy, so counts and shares are approximate.", "A shell's centre is the mean energy of the middle 80% of its filled states, over all its element's atoms, and its marks are the means around their 10% and 90% points. Its count includes its share of the bonds, so a formally empty shell has one too.", "In our tests against measurement (in arXiv:1505.05245 and arXiv:2007.11150), r²SCAN put the d states of Zn and Cd 1.6 to 3.2 eV too high.", "Energies are from the Fermi level, and states are counted down to −12 eV, or −17 for Y 4d and Zn 3d. A shell may have gaps between its marks, so its centre is a mean and needn't be a level. Weight in a distant band can pull a mark far out, and the centre too.", "Densities of states are of both spins, and are converged to about 5%, except beside narrow peaks and in dips. Those at the Fermi level are averaged over about 0.1 eV, so beside a steep edge they take in its tail.", "The rest of the states lies in shells that aren't named, such as most elements' outer s, or in no orbital, as between the atoms. Most metals' empty p shells aren't projected on, so their neighbours' counts and shares take in part of that weight.", "The d shell of Y is wide enough to take in part of the neighbours' states, so its weight in the filled states and at the Fermi level can be too high."], "values": {"filled_shells": {"Y 4d": {"electrons_per_atom": 2.5, "centre_eV": -1.96, "lower_mark_eV": -4.8, "upper_mark_eV": -0.3}, "Ni 3d": {"electrons_per_atom": 8.9, "centre_eV": -1.94, "lower_mark_eV": -2.7, "upper_mark_eV": -1.1}, "Zn 3d": {"electrons_per_atom": 10.0, "centre_eV": -7.28, "lower_mark_eV": -7.7, "upper_mark_eV": -7.0}}, "states_at_the_fermi_level_per_eV_per_atom": 0.7, "mean_states_per_eV_per_atom_in_ranges_from_the_fermi_level": {"−1.5 to 0 eV": 0.69, "−0.3 to 0 eV": 0.7, "0 to 0.3 eV": 0.68, "0 to 1.5 eV": 0.65}, "shares_at_the_fermi_level_percent": {"Y 4d": 53, "Ni 3d": 10, "Zn 3d": 1, "the rest": 36}, "states_at_the_fermi_level_per_eV_per_atom_of_its_element": {"Y 4d": 1.02, "Ni 3d": 0.39, "Zn 3d": 0.01}}, "structure": {"cell": {"a": 6.911, "b": 3.587, "c": 8.884, "beta": 93.76}, "sites": [["Y", "2m", 0.253, 0, 0.556], ["Y", "2m", 0.3322, 0, 0.1392], ["Ni", "2n", 0.4378, 0.5, 0.3634], ["Zn", "1b", 0, 0.5, 0], ["Zn", "2n", 0.062, 0.5, 0.299], ["Zn", "2n", 0.2975, 0.5, 0.8396]], "relaxed_in": "r²SCAN", "starting_structure": "a guess, made by putting other elements into a known structure and scaling its cell"}, "ground_state": {"method": "r²SCAN", "program": "our DFT code", "energy_above_hull_meV_per_atom": 103, "magnetic_order": "none"}, "notes_on_the_results": {"notes": ["Within 1.5 eV of the Fermi level the density of states, per eV and atom and averaged over about 0.1 eV, is highest (1.31) at the lower end of that range. Within 1.5 eV of the Fermi level it is lowest (0.52) at −0.95 eV."]}, "run_times": {"this_property": ["Our DFT code, r²SCAN single point with density of states (11 atoms, 200 k-points, 1,440-point k-mesh for the density of states): 47 s on 16 vCPUs (AMD EPYC)."]}}